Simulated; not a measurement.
{"film": "amorphous InGaZnO₄ of low density (5.53 g/cm³)", "defect": "one added H", "method": "Plane-wave PAW DFT in VASP 6.6.1, with the potentials In_d, Ga_d_GW, Zn, O and H, at 450 eV, in a periodic amorphous cell of about 72 metal atoms, made self-consistent at the one k-point (¼, ¼, ¼). Each run begins with a rough one in PBEsol, which in a charged cell gives a BRMIX warning, as it starts from neutral atoms. Every run is a single point at a structure that r²SCAN relaxed in our DFT code, in a cell that a learned potential had quenched. A defect's structure is a minimum from a search about one site. It needn't be the lowest there, nor its charge the stable one. The cell has one defect for about 100 O, and a uniform background cancels any charge. Its O are matched to the perfect film's by the least movement, which also names any vacant site, and a distance from the defect is from the nearest of that site and its H. The O K edge is the absorption of X-rays by one O's 1s electron, in the dipole approximation, as the mean of three polarisations. The cell is made self-consistent, without spin, with a whole 1s electron or half of one taken from that O and from the cell, in the meta-GGA r²SCAN or LAK. With that density held, the empty levels are found at four special k-points. A line's energy is its level, plus the cost in total energy of the whole hole in the same functional, plus one constant for each method, which puts crystalline ZnO's highest peak at 537.6 eV, the median of seven published spectra, which span 1.1 eV. Lines are Gaussians, 1 eV wide at half height, and there are no vibrations or excitations of a second electron. Everything is for 528 to 548 eV. The edge is where the cross-section first reaches 0.25 Mb, the mean energy is weighted by it, and a peak is a maximum that stands out by 3% of the highest. An initial-state shift is the depth of r²SCAN's 1s level with no hole, less the mean in the perfect cell. For that, the levels of the half of the atoms that lie furthest from the defect are aligned with the perfect cell's. The O is the hydroxyl's, or at a vacancy the one within 4 Å whose level the vacancy changes most, up or down. It's compared with the O at the same site of the perfect film. A film's spectrum would be the mean over all its O. The initial-state shifts aren't corrected for the charged defect's periodic images or background. In, Ga and Zn count as bonded to O within 2.65, 2.35 and 2.5 Å, and to H within 2.45, 2.2 and 2.25, and H to O within 1.3.", "film's_making": "The film is modelled by 8 cubic, periodic and stoichiometric cells of 168 atoms, with no surface and no hydrogen of their own. A learned potential cooled each from a melt, at 10 K/ps from 1,900 to 700 K, in a swollen box that it then released, which left it less dense, with wider voids. r²SCAN relaxed the cells to zero pressure, though a cube keeps a shear stress of about 1 GPa, and aged them: it put a vacancy (neutral, and +2) or a proton at each O, or a hydride beside each metal atom, relaxed, undid that and relaxed again, and kept any form that was over 0.04 eV lower with no O–O or metal–metal bond. A wider search can still find lower ones. A sputtered or ALD film isn't made so, and its structure may differ.", "known_errors": "At three sites in r²SCAN with a whole hole, a 3×3×3 mesh in place of the four k-points changed the cross-section by 1% on average, and moved the edge and peaks by at most 0.1 eV, though a faint peak can come or go. No larger cell was tried, and no second code has repeated a spectrum.", "lab_check": "Six measured peaks of crystalline β-Ga₂O₃, In₂O₃ and Mg(OH)₂ were compared with our nearest ones. On the scale that we had fixed beforehand, from the highest peaks of ZnO and MgO, r²SCAN's with a whole hole were 1.0 eV off on average, or 30% of the peaks' spacing, which misses our bar of 15%. That matched different peaks of MgO, so after seeing the spectra we set the scale here on ZnO alone. On it the miss is 0.5 eV (15%) with a whole hole in either functional, which is no fresh test. Half a hole does as well on the oxides, but gives no separate first peak in the hydroxide. The heights weren't checked, and we found no measured spectrum of a film like these or of a defect.", "series": "O K edges: added H atoms in amorphous InGaZnO₄ of low density (5.53 g/cm³)", "cell": {"name": "cell 1, site 111", "atoms_with_no_defect": "In24 Ga24 Zn24 O96", "side_Å": 13.11, "film's_density_g/cm³": 5.53}, "charge": "+1", "hydrogen_is": "a hydroxyl", "atoms_within_4_Å_of_the_defect_or_described_below,_by_their_numbers_in_this_cell,_xyz_in_Å": "H 168: 0.00 0.00 0.00; O 111: 0.76 -0.27 -0.56; O 94: -1.43 1.08 0.69; Ga 35: 1.47 -1.91 0.00; O 140: 0.54 -2.02 1.60; In 12: 0.23 -0.09 -2.71; Ga 40: -0.39 2.58 1.04; O 115: 1.43 2.24 0.90; Zn 54: -2.19 1.53 -1.08; O 95: -1.82 -0.03 -2.26; Ga 29: 2.11 1.84 -0.79; O 123: 1.04 1.80 -2.27; Ga 24: -2.65 0.33 1.90; O 135: 0.69 -3.23 -1.02; O 128: 2.69 -0.31 2.23; O 126: 2.02 -1.44 -2.80; Ga 41: 1.63 -1.52 3.02; O 164: -3.57 -0.84 0.82; O 109: -0.65 3.72 -0.39; O 155: 3.27 -1.95 -0.02; O 105: 3.67 0.78 -0.82; Ga 39: -0.58 -3.46 1.93", "O": "atom 111", "is": "a hydroxyl's O", "neighbours_(and_how_many_O_each_metal_has)": "Ga at 1.87 Å (4 O), In at 2.22 Å (6 O); H at 0.980 Å", "from_the_defect_Å": 0.98, "in_the_perfect_film": "Ga at 1.81 Å (4 O), Ga at 1.90 Å (4 O), In at 2.14 Å (6 O)", "moved_from_there_Å": 0.2, "initial-state_shift_in_r²SCAN_eV": 0.84, "of_which_the_change_from_the_perfect_film_eV": 1.28, "absorption_in_the_perfect_film": {"cross-section_in_Mb_at_every_0.5_eV_from_528_eV": {"r²SCAN, whole hole": "0.00 0.00 0.00 0.00 0.00 0.01 0.03 0.09 0.18 0.30 0.45 0.65 0.85 0.91 0.80 0.70 0.64 0.68 0.83 1.02 1.16 1.05 0.80 0.68 0.67 0.74 0.74 0.59 0.44 0.35 0.28 0.25 0.26 0.29 0.31 0.31 0.32 0.34 0.33 0.30 0.29", "r²SCAN, half a hole": "0.00 0.00 0.00 0.00 0.01 0.03 0.07 0.12 0.20 0.30 0.41 0.53 0.67 0.76 0.78 0.73 0.68 0.70 0.77 0.98 1.27 1.28 1.08 0.94 0.96 1.06 1.02 0.83 0.62 0.46 0.37 0.35 0.35 0.37 0.36 0.37 0.41 0.40 0.36 0.32 0.32", "LAK, whole hole": "0.00 0.00 0.00 0.00 0.00 0.01 0.04 0.09 0.18 0.30 0.45 0.63 0.82 0.88 0.80 0.71 0.66 0.70 0.82 0.98 1.10 1.00 0.78 0.67 0.65 0.70 0.70 0.56 0.42 0.34 0.28 0.26 0.26 0.28 0.30 0.30 0.31 0.33 0.31 0.29 0.29"}, "peaks_in_eV_(and_Mb)": {"r²SCAN, whole hole": "534.3 (0.92), 538.1 (1.17), 540.7 (0.76), 546.6 (0.34)", "r²SCAN, half a hole": "534.9 (0.78), 538.2 (1.32), 540.6 (1.07), 546.2 (0.41)", "LAK, whole hole": "534.3 (0.88), 538.0 (1.10), 540.7 (0.72), 546.5 (0.33)"}, "edge_eV": {"r²SCAN, whole hole": 532.3, "r²SCAN, half a hole": 532.26, "LAK, whole hole": 532.31}, "mean_energy_eV": {"r²SCAN, whole hole": 538.73, "r²SCAN, half a hole": 539.16, "LAK, whole hole": 538.69}}, "absorption_with_the_defect": {"cross-section_in_Mb_at_every_0.5_eV_from_528_eV": {"r²SCAN, whole hole": "0.00 0.00 0.00 0.00 0.00 0.00 0.00 0.00 0.00 0.01 0.04 0.10 0.21 0.41 0.66 0.85 0.99 1.07 1.21 1.39 1.42 1.36 1.23 0.99 0.83 0.72 0.64 0.62 0.63 0.60 0.51 0.39 0.29 0.25 0.24 0.25 0.26 0.27 0.29 0.32 0.36", "r²SCAN, half a hole": "0.00 0.00 0.00 0.00 0.00 0.00 0.00 0.00 0.01 0.03 0.06 0.12 0.20 0.31 0.43 0.58 0.69 0.72 0.74 0.78 0.90 1.18 1.55 1.63 1.45 1.20 1.04 1.01 1.01 0.94 0.77 0.54 0.40 0.35 0.35 0.34 0.34 0.34 0.35 0.40 0.42", "LAK, whole hole": "0.00 0.00 0.00 0.00 0.00 0.00 0.00 0.00 0.00 0.01 0.04 0.10 0.21 0.41 0.65 0.84 1.02 1.14 1.25 1.36 1.31 1.26 1.17 0.93 0.77 0.69 0.62 0.60 0.62 0.60 0.53 0.41 0.31 0.26 0.25 0.26 0.26 0.26 0.28 0.31 0.34"}, "peaks_in_eV_(and_Mb)": {"r²SCAN, whole hole": "537.8 (1.43)", "r²SCAN, half a hole": "539.3 (1.65)", "LAK, whole hole": "537.5 (1.37)"}, "edge_eV": {"r²SCAN, whole hole": 534.12, "r²SCAN, half a hole": 534.23, "LAK, whole hole": 534.12}, "mean_energy_eV": {"r²SCAN, whole hole": 539.41, "r²SCAN, half a hole": 540.26, "LAK, whole hole": 539.4}}, "change_from_the_perfect_film_eV": {"edge": {"r²SCAN, whole hole": 1.81, "r²SCAN, half a hole": 1.98, "LAK, whole hole": 1.8}, "mean energy": {"r²SCAN, whole hole": 0.69, "r²SCAN, half a hole": 1.1, "LAK, whole hole": 0.71}}, "run_times": ["r²SCAN ground state, with core levels and field gradients, in VASP, 2 runs (168 to 169 atoms): 634 to 1,008 s each on 16 vCPUs (AMD EPYC).", "r²SCAN single point with a core hole, and its absorption at that density, in VASP, 2 runs (168 to 169 atoms): 2,599 to 3,149 s each on 16 vCPUs (AMD EPYC, Intel Xeon).", "r²SCAN single point with half a core hole, and its absorption at that density, in VASP, 2 runs (168 to 169 atoms): 1,723 to 3,238 s each on 16 vCPUs (AMD EPYC, Intel Xeon).", "LAK single point with a core hole, and its absorption at that density, in VASP, 2 runs (168 to 169 atoms): 2,073 to 2,165 s each on 16 vCPUs (Intel Xeon).", "LAK ground state, with core levels and field gradients, in VASP, 2 runs (168 to 169 atoms): 863 to 1,397 s each on 16 vCPUs (AMD EPYC)."]}